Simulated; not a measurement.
{"capacitor": "A film of wurtzite Al₀.₈₆B₀.₁₄N (0001), 8 cation planes thick, at the polar bulk's lattice, between Ta-ended TaN(111) electrodes", "model": "It's a periodic stack at 0 K, which starts as one domain with abrupt, coherent interfaces, though the search may move their outermost anions. One slab of the electrode joins the film's top to the next image's bottom, which shorts the capacitor. The cell's area is 55.8 Å², each plane has 7 of the film's cations, and the electrodes are strained onto it. The alloy is one ordered arrangement, with the same composition in every layer, and its rarer cations in zigzag chains of neighbours across the film, so its gap can differ from a random alloy's. Unless a change is named, the film starts stoichiometric, in whole bilayers. Polarisation is counted from the flat, layered form's, so it points to the metal-polar face.", "method": "Plane-wave PAW DFT in VASP 6.6.1 at 520 eV, with 4 irreducible k-points, Gaussian smearing of 0.15 eV and no spin. For each face the learned potential PET-MAD proposed structures, from a basin-hopping search of the registry and the outermost atoms' places, at one orientation of the electrode. Where it found several low ones, they were ranked by three DFT steps each, in a film of 6 cation planes whose middle was held as in the bulk. The whole stack's atoms and its third cell vector were then relaxed in r²SCAN+rVV10, with PET-MAD proposing the steps. Every other method is a single point on that structure. A barrier is the distance from the Fermi level to the film's band edge, extrapolated to its outermost cations along the straight line of the electrostatic potential at its middle's atoms, whose slope is the field. In a polar (001) fluorite that line is fitted with a tail from each face, which falls to 31% a plane, so its field is the one that the middle would have without the faces' distortions. r²SCAN+rVV10's edges are those of a crystal that repeats the film's middle, on a Γ-centred mesh and without spin–orbit coupling. Each other method's edges are those, moved by its difference from r²SCAN+rVV10 in the bulk. r²SCAN+rVV10, PBEsol, LDA and RPBE, whose gaps are too small, are each self-consistent in the whole stack, as is TASK, whose gap is wider. The values with HSE06's edges keep r²SCAN+rVV10's potential and Fermi level in the stack. The polarisation is the Berry phase of the crystal that repeats the middle, and the displacement field adds the electrons' response to the film's field, by PBEsol's optical permittivity. A layer's offset is null where it lacks a fifth or more of the bulk's anions. A contact is a pair within 1.2 times the sum of its covalent radii, and isn't a bond where anions lie between two metals.", "known_errors": "These ideal interfaces miss our marks against measured ones, which are rough, oxidised and full of defects. Our 52 barriers with HSE06's edges are a mean of 0.6 eV (28%) off, counting three that we couldn't calculate as wholly wrong, and their changes between electrodes 0.47 eV (94%), with 71% of signs right. In GaN the Fermi level always came out too near the valence band, by up to 1.2 eV. In our own tests, HSE06 in the whole stack differed from its edges alone by a mean of 0.15 eV, and by up to 0.7 (25%). An electrode twice as thick moved two stacks' barriers by up to 0.07 eV (3%), and Quantum ESPRESSO matched VASP's PBEsol barriers to a mean of 0.01 eV (under 1%). The barriers' changes on switching also miss our mark. Eight are a mean of 0.7 eV (130%) from measured ones, which is worse than guessing no change. SrRuO₃'s screening length on BaTiO₃ is 2.1 and 3.4 times two measured ones. An electrode twice as thick moved two stacks' changes by 0.05 eV (14 and 10%). Faces of nearly the same energy can have very different barriers, and the search can miss a lower one. Between HfO₂, Hf₀.₅Zr₀.₅O₂ and ZrO₂ on one electrode, beyond the usual shift between those films, 30% of the barriers differed by over 0.25 eV (14% of their mean), and the worst by 2.5 eV, which can reverse the change on switching. So such a difference may come from the face that was found, and not from the film or electrode.", "numerical_checks": "The relaxation took 9 DFT points, and left a largest force of 0.018 eV/Å. A single point with spin kept some moments, but changed the energy by under 0.005 eV a cell, which is too little to tell whether the stack is magnetic. A finer k-mesh moves PBEsol's barriers by up to 0.014 eV (0.3% of its gap), and the voltage across the film from 0.088 to 0.083 V (by 6%).", "doubts": ["Some of these results are doubtful; see the notes after them."], "the_film's_bulk": {"lattice": "stress-free", "atoms_in_its_cell": 28, "that_cell's_r²SCAN+rVV10_edges_A": [8.015, 8.035, 4.827], "angles_deg": [90.0, 90.0, 120.0], "gaps_eV": {"r²SCAN+rVV10": 5.15, "PBEsol": 4.47, "LDA": 4.57, "RPBE": 4.58, "TASK": 6.17, "HSE06": 5.92}, "the_polar_phase's_r²SCAN+rVV10_polarisation_across_the_film_uC_per_cm2": 138.1, "its_PBEsol_optical_permittivity": 4.79}, "the_electrodes": {"crystal": "rock-salt TaN", "face": "Ta-ended TaN(111)", "r²SCAN+rVV10_bulk_a_b_c_A": [4.387, 4.387, 4.387], "principal_strains_to_fit_the_film_percent": [-2.1, -2.4], "atomic_planes": 7, "atoms_in_its_first_plane": {"Ta": 7}}, "on_switching": {"about": "The downward state is the upward one inverted. Each polarity has its own lowest interfaces, so these include any change in their bonding or registry, which a real electrode may not follow. The effective screening length is ε₀ times the barrier's change over the displacement field's, and is negative where that bonding outweighs the imperfect screening.", "either_electrode": {"electron_barrier_with_the_polarisation_pointing_away_less_towards_it_eV": {"r²SCAN+rVV10": -0.09, "PBEsol": -0.09, "LDA": -0.07, "RPBE": -0.1, "TASK": -0.09, "the_methods_agree_in_sign": "yes", "PBEsol_on_a_finer_k-mesh": -0.08}, "r²SCAN+rVV10_effective_screening_length_A": -0.003}}, "polarised_upwards": {"outcome": "It stays polar, with 101% of the bulk's polarisation across its middle.", "between_the_outermost_cation_planes_A": 17.27, "barriers_at_the_bottom_and_top_eV": {"HSE06's edges on r²SCAN+rVV10's line-up": {"for_electrons": [2.3, 2.39], "for_holes": [3.58, 3.49]}, "r²SCAN+rVV10": {"for_electrons": [2.18, 2.27], "for_holes": [2.93, 2.84]}, "PBEsol": {"for_electrons": [1.81, 1.9], "for_holes": [2.61, 2.53]}, "LDA": {"for_electrons": [1.91, 1.98], "for_holes": [2.62, 2.55]}, "RPBE": {"for_electrons": [1.85, 1.95], "for_holes": [2.68, 2.58]}, "TASK": {"for_electrons": [2.85, 2.94], "for_holes": [3.28, 3.19]}, "PBEsol_on_a_finer_k-mesh": {"for_electrons": [1.82, 1.91], "for_holes": [2.6, 2.52]}}, "upward_field_in_the_film_MV_per_cm": {"r²SCAN+rVV10": 0.5, "PBEsol": 0.5, "LDA": 0.4, "RPBE": 0.6, "TASK": 0.5}, "r²SCAN+rVV10_in_the_middle": {"upward_polarisation_of_its_structure_at_no_field_uC_per_cm2": 139.0, "upward_displacement_field_uC_per_cm2": 139.2, "strain_across_the_film_percent": 0.1}, "r²SCAN+rVV10_cation_planes_from_the_bottom": {"height_A": [0.0, 2.43, 4.84, 7.26, 9.68, 12.1, 14.52, 17.27], "cations'_offset_above_their_layer's_anions_A": [0.56, 0.57, 0.56, 0.56, 0.56, 0.56, 0.56, 0.53], "that_offset_in_the_bulk_A": [0.56, 0.56, 0.56, 0.56, 0.56, 0.56, 0.56, 0.56], "states_at_the_Fermi_level_per_eV_and_cation": [0.0079, 0.0007, 7.6e-05, 1.3e-05, 4.6e-05, 0.0003, 0.004, 0.031], "cations'_mean_Bader_charge_e": [2.35, 2.36, 2.36, 2.36, 2.36, 2.36, 2.36, 1.8]}, "r²SCAN+rVV10_interfaces": {"bottom": {"outermost_cations_to_the_electrode's_first_plane_A": 2.54, "that_plane's_buckling_A": 0.46, "outermost_non-metals'_heights_beyond_those_cations_A": {"N": [0.37, 0.42, 0.46, 0.58, 0.58, 0.68, 0.86]}, "contacts_from_the_film_to_the_electrode": [{"pair": "N–Ta", "per_nm2": 21.5, "shortest_and_mean_A": [2.11, 2.37]}, {"pair": "Al–Ta", "per_nm2": 25.1, "shortest_and_mean_A": [2.69, 3.02]}, {"pair": "B–Ta", "per_nm2": 3.6, "shortest_and_mean_A": [2.89, 2.94]}], "Bader_charge_of_the_electrode's_nearer_half_e_per_nm2": 5.14, "outermost_non-metals'_mean_Bader_charges_e": {"N": -2.21}, "search": "PET-MAD relaxed 192 structures, and DFT tried 4. In J/m² over the chosen one they had 0.00, 0.10, 0.02, 0.00 in r²SCAN+rVV10, roughly, and -0.06, -0.04, -0.01, 0.00 on PET-MAD."}, "top": {"outermost_cations_to_the_electrode's_first_plane_A": 2.51, "that_plane's_buckling_A": 0.36, "outermost_non-metals'_heights_beyond_those_cations_A": {"N": [-0.87, -0.86, -0.86, -0.81, -0.8, -0.67, 1.15]}, "contacts_from_the_film_to_the_electrode": [{"pair": "N–Ta", "per_nm2": 5.4, "shortest_and_mean_A": [2.11, 2.14]}, {"pair": "Al–Ta", "per_nm2": 25.1, "shortest_and_mean_A": [2.65, 2.98]}, {"pair": "B–Ta", "per_nm2": 1.8, "shortest_and_mean_A": [2.87, 2.87]}], "the_film_is_reconstructed_here": "Its last bilayer has flipped over, with N outside its cations.", "this_face_has_reacted": "The electrode took 1 of the film's N in each cell, against 7 of its cations in a plane.", "Bader_charge_of_the_electrode's_nearer_half_e_per_nm2": -0.17, "outermost_non-metals'_mean_Bader_charges_e": {"N": -2.33}, "search": "PET-MAD relaxed 192 structures, and DFT tried 3. In J/m² over the chosen one they had 0.15, 0.00, 0.22 in r²SCAN+rVV10, roughly, and -0.21, 0.00, 0.00 on PET-MAD."}}, "r²SCAN+rVV10_structure": {"formula": "N77B8Al48Ta28", "cell_A": [[8.015, 0.0, 0.0], [-4.021, 6.956, 0.0], [-0.557, 1.687, 30.16]], "only_these_atoms_are_printed": "those from 0.7 Å inside the outermost cations' planes to 3.7 Å outside", "atoms_x_y_z_A": "N -0.60 6.90 -3.67; N -3.36 6.11 -3.61; Ta 5.27 4.37 -2.74; Ta 4.58 1.39 -2.63; Ta -0.54 2.19 -2.58; Ta 2.46 3.45 -2.55; Ta 2.77 6.40 -2.52; Ta 0.13 5.15 -2.50; Ta 1.77 0.42 -2.27; N 5.82 2.76 -0.86; N 3.55 0.69 -0.68; N -2.90 5.88 -0.58; N 0.59 1.50 -0.58; N 2.80 3.57 -0.46; N 0.05 4.83 -0.42; N 2.71 6.65 -0.37; Al 5.39 0.99 -0.10; Al 4.56 4.06 -0.10; Al -0.45 3.09 -0.05; Al 1.83 5.05 0.00; B 0.13 0.03 0.08; Al -1.15 6.08 0.08; Al 2.32 1.92 0.08; N 1.76 4.98 16.60; B 2.23 0.46 17.08; Al 4.01 2.27 17.17; Al -1.78 4.52 17.18; Al 1.15 3.25 17.21; Al 0.62 6.40 17.23; Al 3.44 4.96 17.49; Al 6.68 1.78 17.52; N 1.67 0.39 18.42; Ta 1.62 4.96 19.65; Ta 3.40 0.02 19.66; Ta -3.42 5.99 19.68; Ta 1.11 1.94 19.75; Ta -1.17 3.97 19.83; Ta 4.01 2.98 19.87; Ta 6.34 0.97 20.02; N 2.19 3.33 20.96"}}, "notes_on_the_results": {"doubts": ["In this stack, the top face reacted in the search and isn't abrupt, as the electrode took 1 of the film's N in each cell, against 7 of its cations in a plane."]}, "run_times": ["r²SCAN+rVV10 relaxation of the film's bulk crystal in VASP (28 atoms): 6,604 s on 32 vCPUs (AMD EPYC).", "r²SCAN+rVV10, PBEsol, LDA, RPBE, TASK band edges of the film's bulk crystal in VASP (28 atoms): 261 s on 32 vCPUs (Intel Xeon).", "HSE06 band edges of the film's bulk crystal in VASP (28 atoms): 4,354 s on 32 vCPUs (AMD EPYC).", "r²SCAN+rVV10 Berry phases and PBEsol optical permittivity of the film's bulk crystal in VASP (28 atoms): 1,156 s on 32 vCPUs (AMD EPYC).", "r²SCAN+rVV10 relaxation of an electrode's bulk crystal in VASP (8 atoms): 528 s on 16 vCPUs (AMD EPYC).", "search for an interface's structure with the learned potential PET-MAD, 2 runs (105 atoms): 445 to 627 s each on 32 vCPUs (AMD EPYC, Intel Xeon).", "first relaxation of a capacitor with the learned potential PET-MAD, 7 runs (133 to 161 atoms): 19 to 52 s each on 8 vCPUs (AMD EPYC).", "r²SCAN+rVV10 relaxation of a capacitor in VASP, with steps from PET-MAD, 8 runs (133 to 161 atoms): 1,302 to 3,975 s each on 32 vCPUs (AMD EPYC, Intel Xeon).", "r²SCAN+rVV10 single point of a capacitor in VASP, with Bader charges by critic2 (161 atoms): 1,169 s on 32 vCPUs (AMD EPYC).", "PBEsol, LDA, RPBE single points of a capacitor in VASP (161 atoms): 1,023 s on 32 vCPUs (Intel Xeon).", "PBEsol single point of a capacitor in VASP (161 atoms): 777 s on 32 vCPUs (AMD EPYC).", "r²SCAN+rVV10 single point of a capacitor with spin in VASP (161 atoms): 2,840 s on 32 vCPUs (AMD EPYC).", "TASK single point of a capacitor in VASP (161 atoms): 552 s on 32 vCPUs (AMD EPYC).", "r²SCAN+rVV10 band edges and Berry phase of a crystal that repeats the film's middle in VASP (28 atoms): 240 s on 32 vCPUs (AMD EPYC)."]}